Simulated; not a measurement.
{"formula": "Ca3Pd3In", "space_group": "Cmcm", "property": "Bader charges", "method": {"name": "r²SCAN, with Bader's analysis of the density", "program": "our DFT code", "known_error": "In our tests on over 100 crystals, our DFT code's and VASP's mean charges of an element differed by 0.01 e in the median, and by about 0.3 e at most, in perchlorates, where our DFT code's match a calculation with all the electrons."}, "notes": ["Sites are numbered by element in the order of the structure's list, and are given only where an element's atoms differ by 0.05 e or more.", "A Bader charge is not an oxidation state: in a salt it's usually smaller, and in an alloy it also counts how the atoms share the space.", "Our own script averages the atoms' charges, and gives any maximum of the density on a bond between two like atoms of a non-metal or metalloid to those atoms.", "Electrons between the atoms, as in an electride, count as an atom's unless the density has a maximum there."], "values": {"mean_charges_e": {"Ca": 1.36, "Pd": -1.31, "In": -0.15}, "charges_of_unlike_sites_e": {"Pd1": -1.49, "Pd2": -1.21}, "mean_basin_volumes_Å3": {"Ca": 14.9, "Pd": 30.4, "In": 27.0}}, "structure": {"cell": {"a": 4.376, "b": 10.672, "c": 13.948}, "sites": [["Ca", "4c", 0, 0.0178, 0.25], ["Ca", "8f", 0, 0.296, 0.106], ["Pd", "4c", 0, 0.7301, 0.25], ["Pd", "8f", 0, 0.4145, 0.5921], ["In", "4a", 0, 0, 0]], "relaxed_in": "r²SCAN", "starting_structure": "a calculated one from the Alexandria database"}, "ground_state": {"method": "r²SCAN", "program": "our DFT code", "energy_above_hull_meV_per_atom": 22, "magnetic_order": "none"}, "run_times": {"this_property": ["Our DFT code, r²SCAN single point with Bader charges (14 atoms, 288 k-points): 17 s on 16 vCPUs (AMD EPYC)."]}}